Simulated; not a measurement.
{"formula": "CaNiZn", "space_group": "P6_3/mmc", "property": "orbital make-up of the electronic states", "method": {"name": "r²SCAN, with Löwdin's projections of the states", "program": "our DFT code", "known_error": "In our tests on 61 crystals, our DFT code and VASP agreed within 0.05 eV on a centre and 1 point on a share nine times in ten, but another choice of orbitals often changes a share by 10 to 60% of itself, and typically moves a centre by 0.1 eV, or by 0.3 for an early metal's d and 0.7 for a metal's p."}, "notes": ["Our DFT code projects the states on free atoms' orbitals, made orthogonal by Löwdin's method, and our own script averages over energy, so counts and shares are approximate.", "A shell's centre is the mean energy of the middle 80% of its filled states, over all its element's atoms, and its marks are the means around their 10% and 90% points. Its count includes its share of the bonds, so a formally empty shell has one too.", "In our tests against measurement (in arXiv:1505.05245 and arXiv:2007.11150), r²SCAN put the d states of Zn and Cd 1.6 to 3.2 eV too high.", "Energies are from the Fermi level, and states are counted down to −12 eV, or −17 for Zn 3d. A shell may have gaps between its marks, so its centre is a mean and needn't be a level. Weight in a distant band can pull a mark far out, and the centre too.", "Densities of states are of both spins, and are converged to about 5%, except beside narrow peaks and in dips. Those at the Fermi level are averaged over about 0.1 eV, so beside a steep edge they take in its tail.", "The empty d shell of Ca is projected on for the shares, and not for the counts.", "The d shell of Ca is wide enough to take in part of the neighbours' states, so its weight at the Fermi level can be too high."], "caution": "Some of these results are doubtful; see the notes after them.", "structure": {"cell": {"a": 4.12, "c": 7.972}, "sites": [["Ca", "2a", 0, 0, 0], ["Ni", "2c", "1/3", "2/3", 0.25], ["Zn", "2d", "1/3", "2/3", 0.75]], "relaxed_in": "r²SCAN", "starting_structure": "a guess, made by putting other elements into a known structure and scaling its cell"}, "values": {"filled_shells": {"Ni 3d": {"electrons_per_atom": 9.2, "centre_eV": -1.42, "lower_mark_eV": -2.1, "upper_mark_eV": -1.0}, "Zn 3d": {"electrons_per_atom": 10.0, "centre_eV": -7.33, "lower_mark_eV": -7.4, "upper_mark_eV": -7.3}}, "states_at_the_fermi_level_per_eV_per_atom": 0.49, "mean_states_per_eV_per_atom_in_ranges_from_the_fermi_level": {"−1.5 to 0 eV": 1.58, "−0.3 to 0 eV": 0.44, "0 to 0.3 eV": 0.47, "0 to 1.5 eV": 0.59}, "shares_at_the_fermi_level_percent": {"Ni 3d": 30, "Ca 3d": 21, "Zn 3d": 1, "the rest": 48}, "states_at_the_fermi_level_per_eV_per_atom_of_its_element": {"Ca 3d": 0.31, "Ni 3d": 0.45, "Zn 3d": 0.011}}, "ground_state": {"method": "r²SCAN", "program": "our DFT code", "energy_above_hull_meV_per_atom": 72, "magnetic_order": "none"}, "notes_on_the_results": {"notes": ["Within 1.5 eV of the Fermi level the density of states, per eV and atom and averaged over about 0.1 eV, is highest (6.37) at −1.25 eV. It stays above half of that from −1.38 to −1.12 eV. Within 1.5 eV of the Fermi level it is lowest (0.37) at −0.30 eV.", "The rest of the states lies in shells that aren't named, such as most elements' outer s, or in no orbital, as between the atoms. At the Fermi level it is so large that the named shells are a poor description. Most metals' empty p shells aren't projected on, so their neighbours' counts and shares take in part of that weight.", "The remaining notes are on the crystal's structure and ground state.", "Another structure of this formula, one built by analogy with a form of CaPdZn, in space group Pnma, lies 35 meV per atom below the crystal."]}, "run_times": {"this_property": ["Our DFT code, r²SCAN single point with density of states, 2 runs (6 atoms, 500 k-points, 2,916-point k-mesh for the density of states): 35 to 43 s each on 4 vCPUs (Intel Xeon).", "Of these, the runs added for the analysis of the shells (methods run: r²SCAN) used 2.9 vCPU-minutes.", "Of these, the runs added for the analysis of the Fermi level (methods run: r²SCAN) used 2.3 vCPU-minutes.", "A calculation may also rest on runs that weren't added for it."]}}